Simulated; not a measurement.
{"material": "amorphous SiO₂/largely crystalline HfO₂ with an oxide layer of 50% C and 50% Dy", "family": "dipole layers between amorphous silica and largely crystalline hafnia", "design": {"dopant": "Dy", "codopant": "C", "share": 50}, "added_cations_1e14_per_cm2": {"C": 3.63, "Dy": 3.63}, "method": "Learned potentials made this structure. NEP89 quenched the two films, and PET-MAD relaxed them, and then, with every mass set to 25 u, melted the middle of the stack at 5000 K, held it at 3200 K for 4.5 ps, cooled it to 1400 K in 9 ps and then to 100 K, and relaxed it. r²SCAN in our DFT code at 500 eV (PAW, Γ point, dipole correction) then relaxed it for up to 12 steps, towards 0.12 eV/Å. Atoms tagged 0 stayed where the potentials put them, and those tagged 2 moved as one body. The undoped stacks' and crystalline oxides' values were calculated beforehand in our DFT code, with the same PAW files. A threshold shift is the vacuum step of a blank, which is the same stack with a layer of HfO₂, less this stack's. The learned potential is poor for open 4f shells, so it melted Y in place of Dy, and only the DFT relaxation tells the two apart. There Dy is trivalent, with its 4f electrons held in the core, so their levels are left out of the gap. In trials with C alone, no chain of bonds joined the silica to the hafnia in 12 of 16 cells. The shift of such a cell is that of two separate faces with the oxide between them, and not of a bonded gate stack. About half of the carbon was free CO₂.", "check_against_measurements": "This method missed its check: for six elements, differences between mean shifts were 0.32 V off, where 0.25 was allowed and predicting no change gives 0.44. That supports a large change's direction, and not its size. The other quantities are unchecked. No measured shift was compared for C. Measured with Dy alone, in other stacks: about −0.25 V from a 1 nm cap, of which an unknown share reached the interface (Van Elshocht et al., Journal of Vacuum Science and Technology B 27, 209, 2009).", "limits": "There is no silicon channel, gate metal or fixed charge, and the layer was put at the interface by hand. The potentials have no explicit long-range electrostatics. PET-MAD's energies favour large dipoles more than r²SCAN's do, so it probably exaggerates differences between layers. The slab's free faces can set its gap. The melt's height is fixed by an assumed volume for each oxide, which the added thickness mostly repeats.", "note": "This is one small glass. Its step scatters from glass to glass by 0.6 to 1.2 V, depending on the layer, so only the mean of many is a prediction. A state's shares are as our DFT code divides it among the atoms, and another division would give other shares.", "caution": "Some of these results are doubtful; see the notes after them.", "zero_of_the_shifts": "The blank only adds HfO₂ to HfO₂, which should shift nothing, yet its vacuum step lies 0.26 ± 0.05 V from that of the stack with no layer, for an unknown cause. So the zero of these shifts is unsure by about that much, and those from the blank were mostly more negative than the measured ones.", "threshold_shift_of_all_cells_V": {"mean": -0.302, "standard_error": 0.087, "cells": 124, "mean_from_the_stack_with_no_layer": -0.033}, "r2SCAN": {"vacuum_step_hafnia_less_silica_eV": -1.331, "slab_gap_eV": 4.123, "highest_filled_state_shares": {"Si": 0.03, "O": 0.94, "Hf": 0.01, "C": 0.0, "Dy": 0.01}, "lowest_empty_state_shares": {"Si": 0.0, "O": 0.4, "Hf": 0.6, "C": 0.0, "Dy": 0.0}, "threshold_shift_V": -0.586, "largest_force_left_eV_per_angstrom": 0.39, "dopants": {"C": {"effective_coordination_number": 2.7, "oxygen_bond_angstrom": 1.251, "share_of_its_oxygens_on_Si": 0.0, "share_of_its_oxygens_on_Hf": 0.45}, "Dy": {"effective_coordination_number": 5.03, "oxygen_bond_angstrom": 2.251, "share_of_its_oxygens_on_Si": 0.24, "share_of_its_oxygens_on_Hf": 0.47}}, "Si_O_Si_bridges": 45, "oxygens_on_one_Si": 5, "O_O_bonds": 0}, "structure_from_the_learned_potentials": {"cell_angstrom": [10.5, 10.5, 30.0], "elements": "Si Si O O Si O Si O O O O O Si O O O Si O O O O Si O O Si O O O O O Si O O O O O O Si O O Si O O O Si O O O O O O Si O Si O O O Si O Si Si O Si Si Si Si Si O Si O Si O O O O Hf O Hf O O Hf O O Hf Hf Hf O Hf Hf O Hf O O O O O O O O Hf Hf O O O Hf Hf O Hf O O O O O Hf O O Hf Hf O O O Hf O O O O O Hf O O O Hf Hf O O O O Hf Hf Hf O O O O O O O C O O O O Dy Dy C O O Dy C O O O Dy C O O", "tags": "1110110010101001010011110011100110001110111001110010000001111010000001102221222211111211211112222121222122122211211222111121112111222122112121211111111111111111111111", "positions_angstrom": [[9.728, 7.68, 11.864], [9.148, 5.02, 12.93], [9.548, 7.595, 10.224], [8.092, 8.083, 7.92], [0.211, 2.848, 9.2], [8.258, 8.034, 12.542], [3.524, 4.917, 7.945], [3.116, 3.634, 7.001], [1.674, 9.991, 10.597], [4.098, 6.416, 5.454], [4.142, 3.243, 11.501], [0.769, 2.7, 6.024], [1.237, 10.174, 12.191], [2.774, 8.664, 6.424], [2.64, 6.227, 7.586], [7.718, 1.527, 9.825], [5.498, 5.743, 6.086], [10.46, 3.228, 10.633], [1.29, 6.825, 5.498], [4.812, 10.078, 6.018], [3.728, 8.386, 10.582], [4.456, 4.631, 10.709], [10.187, 6.244, 12.468], [3.887, 0.524, 10.96], [6.309, 0.128, 6.212], [5.06, 5.32, 7.592], [5.53, 8.197, 12.472], [4.263, 5.959, 11.557], [3.384, 4.608, 9.495], [6.863, 2.955, 7.655], [2.055, 2.389, 6.981], [5.18, 2.047, 9.399], [3.171, 7.544, 13.212], [10.346, 6.828, 7.839], [1.585, 2.335, 8.539], [8.13, 5.674, 8.933], [0.534, 1.124, 12.418], [7.398, 0.863, 11.284], [6.059, 1.56, 11.879], [6.619, 6.899, 6.03], [9.781, 1.914, 13.081], [9.783, 3.521, 13.05], [6.809, 7.131, 10.542], [3.594, 10.123, 8.453], [2.75, 7.057, 6.193], [8.059, 5.042, 11.676], [5.993, 4.621, 10.174], [7.111, 9.786, 11.026], [6.418, 1.572, 5.452], [9.166, 7.465, 5.598], [8.53, 1.178, 12.334], [3.431, 10.082, 6.846], [10.021, 4.987, 6.087], [7.791, 7.989, 6.312], [2.642, 0.963, 6.482], [6.151, 4.342, 5.478], [6.517, 0.387, 7.797], [4.117, 7.521, 11.942], [0.126, 8.94, 12.394], [3.218, 9.851, 10.065], [4.763, 1.851, 10.962], [9.66, 3.036, 8.008], [7.283, 5.572, 10.36], [9.029, 7.041, 8.759], [10.364, 6.546, 6.228], [6.956, 3.012, 6.022], [6.589, 1.735, 8.682], [8.534, 3.008, 5.625], [9.867, 3.431, 6.433], [9.589, 1.438, 14.638], [6.917, 8.304, 11.66], [7.341, 9.453, 5.759], [5.96, 7.396, 24.541], [8.353, 9.145, 22.534], [3.153, 0.395, 24.489], [5.555, 3.76, 18.843], [5.631, 2.146, 22.73], [9.77, 0.392, 23.019], [5.96, 0.396, 24.542], [3.103, 9.147, 22.532], [0.151, 7.261, 19.148], [9.491, 3.929, 20.82], [4.222, 3.862, 20.836], [2.821, 2.19, 20.329], [0.165, 3.902, 18.999], [7.104, 9.145, 24.119], [4.489, 5.591, 18.903], [7.988, 2.105, 20.479], [4.518, 7.396, 23.015], [4.109, 9.213, 18.907], [2.916, 9.128, 20.496], [9.648, 9.099, 19.115], [5.46, 0.379, 16.98], [5.631, 5.645, 22.729], [3.102, 2.147, 22.532], [0.711, 0.392, 24.545], [3.102, 5.649, 22.532], [4.216, 2.179, 18.839], [8.401, 3.896, 24.493], [8.137, 5.636, 20.511], [1.856, 5.643, 24.12], [5.96, 3.897, 24.543], [0.381, 9.144, 22.732], [9.208, 5.79, 18.829], [7.105, 5.645, 24.12], [1.856, 2.143, 24.119], [9.282, 2.149, 18.96], [7.105, 2.144, 24.12], [0.71, 3.894, 24.547], [3.151, 3.895, 24.488], [6.677, 9.227, 18.889], [1.366, 5.579, 18.81], [8.352, 2.147, 22.535], [5.352, 7.579, 18.977], [9.945, 0.4, 17.11], [3.152, 7.396, 24.491], [9.768, 7.393, 23.02], [4.519, 3.896, 23.015], [4.212, 0.435, 20.87], [9.48, 7.32, 20.921], [6.923, 4.005, 20.323], [2.922, 5.557, 20.335], [0.38, 5.643, 22.733], [5.45, 9.834, 15.029], [6.808, 4.063, 17.301], [4.263, 7.398, 20.832], [0.38, 2.144, 22.735], [5.481, 0.383, 19.153], [4.644, 3.268, 14.6], [1.731, 3.904, 20.598], [0.712, 7.393, 24.544], [1.857, 9.142, 24.119], [9.768, 3.893, 23.02], [10.156, 7.525, 16.851], [8.401, 7.396, 24.494], [8.402, 0.394, 24.492], [6.913, 0.37, 20.73], [8.074, 9.119, 20.398], [4.52, 0.397, 23.017], [0.043, 0.534, 19.034], [5.63, 9.146, 22.729], [9.442, 0.466, 20.851], [8.352, 5.648, 22.535], [6.942, 7.233, 20.321], [2.333, 10.097, 13.354], [6.777, 1.941, 18.778], [4.71, 7.596, 16.79], [5.797, 6.977, 16.434], [9.728, 3.88, 17.112], [1.728, 7.489, 20.426], [1.473, 8.35, 17.784], [1.705, 0.182, 20.198], [8.33, 5.539, 16.487], [9.521, 9.948, 15.306], [0.77, 8.186, 16.731], [1.099, 8.718, 15.61], [6.839, 2.58, 14.844], [8.368, 2.199, 16.884], [6.083, 10.36, 15.986], [1.317, 2.217, 18.812], [8.575, 5.341, 14.389], [6.675, 6.872, 17.459], [3.382, 8.904, 14.735], [5.734, 2.932, 14.716], [7.395, 10.442, 15.955], [6.101, 6.516, 15.343]]}, "structure_after_r2SCAN": {"cell_angstrom": [10.5, 10.5, 30.0], "elements": "Si Si O O Si O Si O O O O O Si O O O Si O O O O Si O O Si O O O O O Si O O O O O O Si O O Si O O O Si O O O O O O Si O Si O O O Si O Si Si O Si Si Si Si Si O Si O Si O O O O Hf O Hf O O Hf O O Hf Hf Hf O Hf Hf O Hf O O O O O O O O Hf Hf O O O Hf Hf O Hf O O O O O Hf O O Hf Hf O O O Hf O O O O O Hf O O O Hf Hf O O O O Hf Hf Hf O O O O O O O C O O O O Dy Dy C O O Dy C O O O Dy C O O", "tags": "1110110010101001010011110011100110001110111001110010000001111010000001102221222211111211211112222121222122122211211222111121112111222122112121211111111111111111111111", "positions_angstrom": [[9.686, 7.726, 11.793], [9.182, 5.012, 12.702], [9.51, 7.698, 10.174], [8.092, 8.083, 7.92], [0.289, 3.064, 9.152], [8.213, 8.069, 12.516], [3.524, 4.917, 7.945], [3.116, 3.634, 7.001], [1.649, 9.907, 10.516], [4.098, 6.416, 5.454], [4.112, 3.218, 11.491], [0.769, 2.7, 6.024], [1.168, 10.218, 12.065], [2.774, 8.664, 6.424], [2.64, 6.227, 7.586], [7.706, 1.516, 9.836], [5.498, 5.743, 6.086], [10.654, 3.781, 10.47], [1.29, 6.825, 5.498], [4.812, 10.078, 6.018], [3.75, 8.368, 10.546], [4.387, 4.62, 10.714], [10.192, 6.276, 12.285], [3.821, 0.519, 10.946], [6.309, 0.128, 6.212], [5.06, 5.32, 7.592], [5.506, 8.066, 12.446], [4.166, 5.925, 11.584], [3.341, 4.592, 9.484], [6.863, 2.955, 7.655], [2.055, 2.389, 6.981], [5.172, 2.027, 9.392], [3.043, 7.619, 13.135], [10.346, 6.828, 7.839], [1.585, 2.335, 8.539], [8.13, 5.674, 8.933], [0.475, 1.198, 12.102], [7.331, 0.792, 11.248], [6.025, 1.523, 11.856], [6.619, 6.899, 6.03], [9.749, 1.89, 12.906], [9.723, 3.476, 12.79], [6.788, 7.123, 10.473], [3.594, 10.123, 8.453], [2.75, 7.057, 6.193], [8.029, 5.01, 11.543], [5.912, 4.631, 10.146], [6.988, 9.738, 10.962], [6.418, 1.572, 5.452], [9.166, 7.465, 5.598], [8.494, 0.964, 12.315], [3.431, 10.082, 6.846], [10.021, 4.987, 6.087], [7.791, 7.989, 6.312], [2.642, 0.963, 6.482], [6.151, 4.342, 5.478], [6.517, 0.387, 7.797], [4.06, 7.501, 11.927], [-0.01, 9.047, 12.334], [3.213, 9.819, 10.04], [4.726, 1.828, 10.946], [9.66, 3.036, 8.008], [7.216, 5.562, 10.285], [9.029, 7.041, 8.759], [10.364, 6.546, 6.228], [6.956, 3.012, 6.022], [6.589, 1.735, 8.682], [8.534, 3.008, 5.625], [9.867, 3.431, 6.433], [9.592, 1.418, 14.449], [6.849, 8.262, 11.612], [7.341, 9.453, 5.759], [5.584, 7.1, 24.004], [7.976, 8.849, 21.996], [2.776, 0.099, 23.951], [5.211, 3.468, 18.314], [5.255, 1.85, 22.193], [9.393, 0.096, 22.482], [5.583, 0.1, 24.004], [2.727, 8.851, 21.994], [-0.169, 6.975, 18.647], [9.13, 3.635, 20.307], [3.871, 3.569, 20.293], [2.467, 1.882, 19.779], [-0.158, 3.608, 18.491], [6.728, 8.849, 23.581], [4.154, 5.31, 18.365], [7.633, 1.82, 19.944], [4.142, 7.1, 22.477], [3.759, 8.914, 18.351], [2.576, 8.846, 19.957], [9.312, 8.794, 18.628], [5.065, 0.08, 16.46], [5.255, 5.349, 22.192], [2.726, 1.851, 21.995], [0.334, 0.096, 24.007], [2.726, 5.353, 21.995], [3.866, 1.885, 18.308], [8.024, 3.601, 23.956], [7.779, 5.341, 19.984], [1.48, 5.347, 23.582], [5.583, 3.601, 24.006], [0.004, 8.848, 22.194], [8.912, 5.486, 18.345], [6.729, 5.349, 23.582], [1.479, 1.847, 23.582], [8.952, 1.872, 18.447], [6.728, 1.849, 23.582], [0.334, 3.598, 24.01], [2.775, 3.599, 23.95], [6.337, 8.948, 18.362], [1.054, 5.298, 18.3], [7.976, 1.851, 21.998], [5.021, 7.293, 18.464], [9.504, 0.041, 16.62], [2.776, 7.1, 23.953], [9.392, 7.097, 22.482], [4.143, 3.601, 22.478], [3.851, 0.134, 20.332], [9.13, 7.014, 20.397], [6.568, 3.716, 19.795], [2.585, 5.265, 19.792], [0.004, 5.348, 22.195], [5.138, 9.776, 14.419], [6.524, 3.794, 16.851], [3.917, 7.11, 20.299], [0.003, 1.848, 22.197], [5.143, 0.099, 18.625], [4.549, 3.486, 14.509], [1.393, 3.605, 20.066], [0.336, 7.097, 24.007], [1.48, 8.846, 23.581], [9.392, 3.597, 22.483], [9.811, 7.201, 16.422], [8.025, 7.1, 23.957], [8.025, 0.098, 23.955], [6.554, 0.085, 20.204], [7.726, 8.835, 19.867], [4.143, 0.101, 22.479], [-0.321, 0.234, 18.486], [5.254, 8.85, 22.191], [9.08, 0.176, 20.312], [7.976, 5.352, 21.997], [6.595, 6.946, 19.802], [2.167, 10.177, 13.296], [6.429, 1.646, 18.244], [4.528, 7.371, 16.227], [5.626, 6.723, 15.952], [9.462, 3.613, 16.641], [1.394, 7.207, 19.906], [1.137, 8.122, 17.222], [1.352, -0.13, 19.643], [8.095, 5.298, 16.133], [9.159, 9.83, 14.638], [0.344, 7.948, 16.227], [0.558, 8.534, 15.114], [6.762, 2.828, 14.313], [8.085, 1.953, 16.402], [5.739, 10.266, 15.409], [0.978, 1.909, 18.28], [8.616, 5.374, 14.126], [6.419, 6.601, 17.034], [3.061, 8.901, 14.72], [5.651, 3.176, 14.423], [7.035, 10.485, 15.363], [5.997, 6.233, 14.893]]}, "notes_on_the_results": {"known_limit": "Where our DFT code holds a lanthanide's 4f shell in the core, it uses pslibrary's PAW files with an added f projector. That projector was set by agreement with VASP, so a repeat in VASP isn't wholly independent. "}, "run_times": ["melt and quench of 2 cells with the learned potential PET-MAD, 64 runs (166 atoms): 3,417 to 6,874 s each on 4 vCPUs (AMD EPYC, Intel Xeon).", "r²SCAN relaxation in our DFT code, 124 runs (166 atoms): 164 to 922 s each on 16 vCPUs (AMD EPYC, Intel Xeon).", "HSE06 single point in our DFT code, 4 runs (166 atoms): 474 to 797 s each on 16 vCPUs (AMD EPYC, Intel Xeon)."]}